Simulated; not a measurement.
{"title": "HI breaking the Si–Si back bond of (*Si)(*SiH)₂SiI, on Si(110), with one H on each top Si atom", "sort": "cleavage of a back bond", "process": "chemical etching, by neutral molecules or atoms in a vacuum, with no ions, light or solvent", "equation": "(*Si)(*SiH)₂SiI + HI(g) → (*SiH)₂SiI₂ + *SiH", "notation": "A star marks an atom that is bound to the rest of the solid, a dot a dangling bond, and (g) one molecule or atom in the gas.", "surface": "Si(110), with one H on each top Si atom. On the reacting Si atom, I took the place of H.", "molecules": ["HI, hydrogen iodide"], "series": [{"series": "A molecule breaks one of a surface atom's bonds (the proton's relay: none; the surface: Si(110), with one H on each top Si atom; the site: 1; the bond: to *Si (a back bond); the atom's end groups: I; the atom's bonds to the solid: 3)", "what_changes": "the etchant", "here": "HI"}, {"series": "A molecule breaks one of a surface atom's bonds (the etchant: HI; the proton's relay: none; the surface: Si(110), with one H on each top Si atom; the site: 1; the atom's end groups: I; the atom's bonds to the solid: 3; the kind of bond: one to the solid)", "what_changes": "the bond", "here": "to *Si (a back bond)"}, {"series": "A molecule breaks one of a surface atom's bonds (the etchant: HI; the proton's relay: none; the atom's end groups: I; the atom's bonds to the solid: 3; the kind of bond: one to the solid)", "what_changes": "the surface and its site, and where an atom has unlike bonds the one that breaks", "here": "Si(110), with one H on each top Si atom; site 1; (*Si)(*SiH)₂SiI; bond to *Si (a back bond)"}, {"series": "A molecule breaks one of a surface atom's bonds (the etchant: HI; the proton's relay: none; the surface: Si(110), with one H on each top Si atom; the site: 1; the atom's end groups at first: I; the kind of bond: one to the solid; the earlier steps' gas: HI)", "what_changes": "the number of earlier steps on that atom, and where an atom has unlike bonds the one that breaks", "here": "0, (*Si)(*SiH)₂SiI, bond to *Si (a back bond)"}, {"series": "A molecule breaks one of a surface atom's bonds (the etchant: HX; the proton's relay: none; the surface: Si(110), with one H on each top Si atom; the site: 1; the bond: to *Si (a back bond); the atom's end groups: X; the atom's bonds to the solid: 3)", "what_changes": "the halogen X", "here": "I"}], "method": {"slab": "The slab was cut from the bulk crystal, with 5 atomic layers and an H-capped back. The lowest layer and its H are held. For this record DFT relaxed all but the 24 held atoms of the slab's 84 (Si₆₀H₂₃I), in a periodic cell of 11.53 by 10.87 Å at 90° (1.25 nm²) that is 27.5 Å high. The cell's sides and the held atoms' places were set beforehand, with our DFT code, another plane-wave PAW code.", "dft": "Plane-wave PAW DFT in VASP 6.6.1, with a cutoff of 500 eV, a 2×2 mesh of k-points shifted from Γ by 0.5 and 0.5 of a step, Gaussian smearing of 0.01 eV and a dipole correction. Each gas is one molecule in a box, at the same cutoff. The PAW datasets are VASP's H_GW, I and Si, whose projectors are applied in real space on slabs. Structures were converged on r²SCAN+rVV10's own forces, to 0.03 eV/Å unless a doubt says otherwise, by our optimiser, in which a learned potential only chooses the next point. Each energy is then a single point from a fresh start, with its total moment held at a whole number. Where a closed shell on a slab had orbitals that polarise easily, or a narrow gap, a start with opposed moments was tried too, and a triplet if that won, if the gap was narrow or, in r²SCAN+rVV10, if one atom had filled and empty levels close together. A molecule with a small gap was tried at other total moments. Other methods began from r²SCAN+rVV10's moments, and on a slab kept an open shell's total. The lowest state is given, and that search can miss a lower one. The values in HSE06-D3(BJ), rev-vdW-DF2 and RPBE are such single points on r²SCAN+rVV10's structures, and not those methods' own minima or saddles. RPBE has no dispersion term, so can put a state that dispersion binds, as it does a large adsorbed molecule, far too high. Short launches in RPBE start each run, seed its spins, and print the charges of r²SCAN+rVV10's orbitals, which they then hold still. Their energies and forces, of which VASP can warn, aren't used. HSE06's exact exchange is on VASP's coarser grid (PRECFOCK = Fast), which by an estimate puts about 1% of such cases off by 0.02 to 0.05 eV, or over 10% of a small value.", "search": "Paths were searched with the potential PET-MAD (PET-MAD-S 1.6, learned from r²SCAN without spin), with D3(BJ) added. From 1 choice of reacting atoms it relaxed 130 poses with the bonds half made, tried to climb from 18 of them to saddles, and drove the bonds from 26 other starts, and found 1 path. 2 of the lowest paths were then tried in DFT. The record gives one that runs downhill from the gas if there is one, and otherwise the lowest, preferring those without side reactions. Each saddle has a negative curvature in DFT, and was followed down on both sides. A lower path, or another reaction altogether, may exist. Any barrier between the gas and the path's start wasn't searched for in DFT. Beside those counts, a second search from 34 new starts, with another learned potential, offered DFT one further path. The path that is given came from it. The lowest product was also sought by a second search, from new starts.", "clusters": "A value “on a cluster” is the slab's in HSE06-D3(BJ), plus the named method's less HSE06-D3(BJ)'s on H16I2Si7, which is cut from each structure around the reacting atoms, with H on its 13 cut bonds. A gas is its own cluster. Those runs are PySCF's, all-electron and scalar-relativistic (X2C), with density fitting and no counterpoise correction. The functionals are in x2c-TZVPPall with added diffuse functions, and the VV10 and rVV10 terms are evaluated on densities that were converged without them. CCSD(T) is on restricted Hartree–Fock orbitals in x2c-TZVPPall, with a frozen core, and without the empty natural orbitals that MP2 and HSE06 hardly fill. MP2 adds those orbitals and the step to x2c-QZVPPall with diffuse functions, without extrapolating. Whatever the cluster leaves out, such as most of a molecule's binding by dispersion, stays the hybrid's. As a test of the cut, the change from r²SCAN+rVV10 to HSE06-D3(BJ) in the barrier differs by 0.07 eV between cluster and slab, or 3% of that value. In six steps of deposition, ωB97M-V's values on a cluster lay a mean 0.07 eV (6%) from its values on the whole slab in our DFT code, mostly binding more, and 0.19 eV (25%) for one adsorption.", "zero_point_terms": "They are harmonic, from the vibrations of 12 atoms at and around the reacting bonds, with all the others held. DFT's are from central differences of 0.03 Å, which soften the turning of an X–H, so that a free H₂'s or HF's reads up to about 200i cm⁻¹. "}, "known_errors": ["Where 17 saddles from the same search were set against experiments, mostly for small molecules on silicon and metals, r²SCAN+rVV10's energy from the gas was off by 0.38 eV on average (70% of their mean size), and too low in 16. Against seven measured activation energies of eliminations from silanes, halodisilanes and germanes in the gas, r²SCAN+rVV10 with zero-point terms was off by 0.18 eV on average (8%), and missed our mark on the changes between like reactions (0.28 eV off, or about 100% of their mean size). On those molecules ωB97M-V (7%) and CCSD(T) (5%) met our marks. The highest step of one atom's removal didn't predict the measured activation energies of eight whole etches of Si and SiO₂, and missed our mark. Three of those, all by halogens or their atoms, had a stage for which no path to a stable product was found, and the other five were off by 0.8 eV on average (about 80%). These checks, and any counts of repeated searches, are from calculations in our DFT code, another code. The quickest 26 of 28 steps that were searched afresh in both codes had the same sort of outcome, though in one a search found only a part of the path. Their r²SCAN+rVV10 barriers and other energies differed by a mean 0.018 eV (under 2%), and by at most 0.05 eV but for two reaction energies (0.13 and 0.28 eV), whose searches probably found different products. The other 2 weren't compared.", "In a random 44 steps with a whole barrier, a harder search from another seed moved that by a mean 0.04 eV (3%), and lowered no highest saddle by over 0.05 eV, but in two it found only a barrier 0.3 or 0.5 eV (5 or 48%) higher. Of eight with a partial or stray path, it lowered one by 1.05 eV (75% of those barriers' mean). Of 11 with no barrier, it gave a saddle in one. ", "Energies are electronic ones, extrapolated to no smearing, with no zero-point, thermal or entropy terms and no spin–orbit coupling. They hold for this slab and coverage, and the slab's size wasn't varied for this case."], "reacting_bonds": {"mechanism_searched": "The reacting Si atom gains I, and the Si atom from which it parts gains H.", "site_and_mechanism": "directly", "bonds_to_form": ["Si49–I85", "Si46–H86"], "bonds_to_break": ["I85–H86", "Si49–Si46"]}, "outcome": "One saddle was found on the path.", "values": [{"quantity": "barrier", "definition": "The energy of the saddle less that of the path's start.", "eV": {"r²SCAN+rVV10": 2.52, "CCSD(T) on a cluster": 2.77, "HSE06-D3(BJ)": 2.51, "rev-vdW-DF2": 2.27, "RPBE": 2.6, "ωB97M-V on a cluster": 2.86}, "agreement": "The slab's 3 methods with dispersion span 0.25 eV, or 10% of r²SCAN+rVV10's value.", "zero_point_term_to_add_eV": {"r²SCAN+rVV10": -0.07}}, {"quantity": "saddle's energy from the gas", "definition": "The energy of the saddle less that of the reactants apart. It's negative where the saddle lies below the gas's level.", "eV": {"r²SCAN+rVV10": 2.32, "CCSD(T) on a cluster": 2.54, "HSE06-D3(BJ)": 2.24, "rev-vdW-DF2": 2.05, "RPBE": 2.68, "ωB97M-V on a cluster": 2.64}, "agreement": "The slab's 3 methods with dispersion agree on the sign, and span 0.27 eV, or 12% of r²SCAN+rVV10's value. RPBE, without dispersion, has the same sign as r²SCAN+rVV10.", "zero_point_term_to_add_eV": {"r²SCAN+rVV10": -0.05}}, {"quantity": "reverse barrier", "definition": "The energy of the saddle less that of the path's end.", "eV": {"r²SCAN+rVV10": 2.62, "CCSD(T) on a cluster": 2.83, "HSE06-D3(BJ)": 2.57, "rev-vdW-DF2": 2.39, "RPBE": 2.55, "ωB97M-V on a cluster": 3.03}, "agreement": "The slab's 3 methods with dispersion span 0.23 eV, or 9% of r²SCAN+rVV10's value.", "zero_point_term_to_add_eV": {"r²SCAN+rVV10": -0.12}}, {"quantity": "largest rise", "definition": "Each method's own largest rise from one state to a later one, between the reactants and the products, among the states that it calculated. In r²SCAN+rVV10 it's from the path's start to the saddle.", "eV": {"r²SCAN+rVV10": 2.52, "CCSD(T) on a cluster": 2.77, "HSE06-D3(BJ)": 2.51, "rev-vdW-DF2": 2.27, "RPBE": 2.68, "ωB97M-V on a cluster": 2.86}, "agreement": "The slab's 3 methods with dispersion span 0.25 eV, or 10% of r²SCAN+rVV10's value.", "zero_point_term_to_add_eV": {"r²SCAN+rVV10": -0.07}}, {"quantity": "adsorption energy", "definition": "The energy of the path's start less that of the reactants apart. It's negative where the gas binds, before it reacts. Only places near the reacting sites were searched.", "eV": {"r²SCAN+rVV10": -0.2, "CCSD(T) on a cluster": -0.23, "HSE06-D3(BJ)": -0.27, "rev-vdW-DF2": -0.22, "RPBE": 0.08, "ωB97M-V on a cluster": -0.22}, "agreement": "The slab's 3 methods with dispersion agree on the sign, and span 0.07 eV, or 35% of r²SCAN+rVV10's value. RPBE, without dispersion, has the opposite sign to r²SCAN+rVV10.", "zero_point_term_to_add_eV": {"r²SCAN+rVV10": 0.02}}, {"quantity": "reaction energy", "definition": "The energy of the path's end less that of the reactants apart. It's negative where the step releases energy. The product is the minimum in which this path ends, and may not be the lowest.", "eV": {"r²SCAN+rVV10": -0.3, "CCSD(T) on a cluster": -0.29, "HSE06-D3(BJ)": -0.34, "rev-vdW-DF2": -0.33, "RPBE": 0.13, "ωB97M-V on a cluster": -0.39}, "agreement": "The slab's 3 methods with dispersion agree on the sign, and span 0.04 eV, or 13% of r²SCAN+rVV10's value. RPBE, without dispersion, has the opposite sign to r²SCAN+rVV10.", "zero_point_term_to_add_eV": {"r²SCAN+rVV10": 0.07}}], "rate_constants": {"about": "log₁₀ of rates in s⁻¹ over one saddle at one site, by harmonic transition-state theory. Each takes its method's energies, and r²SCAN+rVV10's quantum vibrations of the atoms that the zero-point terms cover, with those under 50 cm⁻¹ raised to that. The spread is that of the methods with dispersion. It isn't the whole error, since tunnelling, other paths, anharmonic motion and the other atoms' entropy are left out. None is given where a barrier is too low for the theory, or from a molecule that the method binds by under 3kT. They haven't been checked against measurements, and aren't rates of growth or etching.", "tables": [{"of": "From the gas over the saddle. It's for a free site and an ideal gas at 1 Torr, and holds while adsorbed molecules mostly desorb again. None is given where they would mostly fill the site.", "rates": [{"celsius": 25, "log10_per_second": {"r²SCAN+rVV10": -35.7, "CCSD(T) on a cluster": -39.5, "HSE06-D3(BJ)": -34.3, "rev-vdW-DF2": -31.3, "RPBE": -41.8, "ωB97M-V on a cluster": -41.1}, "spread_in_decades": 9.8}, {"celsius": 250, "log10_per_second": {"r²SCAN+rVV10": -19.0, "CCSD(T) on a cluster": -21.2, "HSE06-D3(BJ)": -18.2, "rev-vdW-DF2": -16.5, "RPBE": -22.5, "ωB97M-V on a cluster": -22.1}, "spread_in_decades": 5.6}, {"celsius": 600, "log10_per_second": {"r²SCAN+rVV10": -10.0, "CCSD(T) on a cluster": -11.3, "HSE06-D3(BJ)": -9.5, "rev-vdW-DF2": -8.5, "RPBE": -12.1, "ωB97M-V on a cluster": -11.8}, "spread_in_decades": 3.3}]}, {"of": "From the path's start over the saddle. The molecule can desorb instead, so this doesn't rank gases by how readily they react.", "rates": [{"celsius": 25, "log10_per_second": {"r²SCAN+rVV10": -29.0, "CCSD(T) on a cluster": -33.3, "HSE06-D3(BJ)": -28.9, "rev-vdW-DF2": -24.9, "RPBE": null, "ωB97M-V on a cluster": -34.8}, "spread_in_decades": 9.9}, {"celsius": 250, "log10_per_second": {"r²SCAN+rVV10": -11.2, "CCSD(T) on a cluster": -13.7, "HSE06-D3(BJ)": -11.2, "rev-vdW-DF2": -8.9, "RPBE": null, "ωB97M-V on a cluster": -14.5}, "spread_in_decades": 5.6}, {"celsius": 600, "log10_per_second": {"r²SCAN+rVV10": null, "CCSD(T) on a cluster": null, "HSE06-D3(BJ)": -1.7, "rev-vdW-DF2": null, "RPBE": null, "ωB97M-V on a cluster": null}}]}, {"of": "Backwards from the path's end over the saddle.", "rates": [{"celsius": 25, "log10_per_second": {"r²SCAN+rVV10": -29.3, "CCSD(T) on a cluster": -32.9, "HSE06-D3(BJ)": -28.5, "rev-vdW-DF2": -25.4, "RPBE": -28.1, "ωB97M-V on a cluster": -36.2}, "spread_in_decades": 10.8}, {"celsius": 250, "log10_per_second": {"r²SCAN+rVV10": -10.9, "CCSD(T) on a cluster": -13.0, "HSE06-D3(BJ)": -10.5, "rev-vdW-DF2": -8.7, "RPBE": -10.2, "ωB97M-V on a cluster": -14.8}, "spread_in_decades": 6.1}, {"celsius": 600, "log10_per_second": {"r²SCAN+rVV10": -1.1, "CCSD(T) on a cluster": -2.3, "HSE06-D3(BJ)": -0.8, "rev-vdW-DF2": 0.3, "RPBE": -0.7, "ωB97M-V on a cluster": -3.4}, "spread_in_decades": 3.7}]}]}, "notes": ["A separate search over sites and conformers found no product of this equation alone that lies more than 0.05 eV below this path's."], "states": {"about": "All of these are r²SCAN+rVV10's, unless a key names another method. An atom's number is its place in the cell, and a bonded neighbour is any atom within about 1.3 times the sum of the covalent radii, which at a saddle can be a mere contact. Energies count from the surface before the step, with any arriving gas far away. An imaginary wavenumber is from DFT's curvature along a direction that the optimiser's model gave, so its size is roughly a lower limit. Stiff vibrations are the harmonic ones above 1300 cm⁻¹, of the atoms around the reacting bonds alone. A slab's gap and edges are those of the whole thin slab at its k-points, surface states and underside included, so they aren't the material's own. Those points omit Γ, so they can overstate even the slab's gap, and serve only to compare states. Where a molecule has no bound empty level, its LUMO is a state of its box. The dipole is the whole cell's, and is positive where its positive end is on top. Bader's charges are left out where their basins were doubtful, and on a slab with covalent bonds between like atoms, where their signs can mislead. Hirshfeld's are on another scale, and are usually several times smaller. ", "in_order": [{"state": "the surface before the step", "is": "a minimum", "lengths_Å": {"Si49–Si46": 2.36}, "stiff_vibrations_per_cm": [2155, 2156], "bonded_neighbours_Å": {"Si46": "Si37 2.35, Si39 2.36, Si49 2.36, Si28 2.37", "Si49": "Si56 2.34, Si58 2.34, Si46 2.36, I84 2.49"}, "hirshfeld_charges_e": {"Si46": 0.0, "Si49": 0.06}, "gap_eV": {"r²SCAN+rVV10": 2.07, "HSE06-D3(BJ)": 2.5}, "band_edges_from_the_vacuum_eV": {"r²SCAN+rVV10": {"highest_filled": -5.46, "lowest_empty": -3.39}, "HSE06-D3(BJ)": {"highest_filled": -5.71, "lowest_empty": -3.2}}, "dipole_e_Å": -0.11}, {"state": "the arriving gas", "is": "a molecule of HI", "lengths_Å": {"I85–H86": 1.61}, "stiff_vibrations_per_cm": [2345], "bonded_neighbours_Å": {"I85": "H86 1.61", "H86": "I85 1.61"}, "hirshfeld_charges_e": {"I85": -0.04, "H86": 0.04}, "homo_lumo_gap_eV": {"r²SCAN+rVV10": 5.61, "HSE06-D3(BJ)": 6.2}}, {"state": "the path's start", "is": "a minimum", "energy_eV": -0.2, "lengths_Å": {"Si49–I85": 6.45, "Si46–H86": 5.44, "I85–H86": 1.63, "Si49–Si46": 2.36}, "stiff_vibrations_per_cm": [2155, 2156, 2191], "bonded_neighbours_Å": {"Si46": "Si39 2.35, Si37 2.35, Si49 2.36, Si28 2.37", "Si49": "Si56 2.34, Si58 2.34, Si46 2.36, I84 2.50", "I85": "H86 1.63", "H86": "I85 1.63"}, "hirshfeld_charges_e": {"Si46": 0.0, "Si49": 0.06, "I85": -0.02, "H86": 0.01}, "gap_eV": {"r²SCAN+rVV10": 2.07, "HSE06-D3(BJ)": 2.5}, "dipole_e_Å": -0.22}, {"state": "the saddle", "is": "a saddle", "energy_eV": 2.32, "lengths_Å": {"Si49–I85": 3.23, "Si46–H86": 2.32, "I85–H86": 1.92, "Si49–Si46": 2.99}, "angles_deg": {"H86–I85–Si49": 29, "Si46–Si49–I85": 82, "I85–H86–Si46": 147, "Si49–Si46–H86": 37}, "imaginary_wavenumber_per_cm": 468, "stiff_vibrations_per_cm": [2177, 2178], "bonded_neighbours_Å": {"Si46": "Si39 2.37, Si37 2.37, Si28 2.41", "Si49": "H86 1.79, Si58 2.33, Si56 2.33, I84 2.57", "I85": "H86 1.92", "H86": "Si49 1.79, I85 1.92"}, "hirshfeld_charges_e": {"Si46": 0.04, "Si49": 0.11, "I85": 0.01, "H86": -0.03}, "gap_eV": {"r²SCAN+rVV10": 1.01, "HSE06-D3(BJ)": 1.4}, "dipole_e_Å": -0.37}, {"state": "the path's end", "is": "a minimum", "energy_eV": -0.3, "lengths_Å": {"Si49–I85": 2.47, "Si46–H86": 1.5, "I85–H86": 3.09, "Si49–Si46": 4.07}, "stiff_vibrations_per_cm": [2119, 2156, 2157], "bonded_neighbours_Å": {"Si46": "H86 1.50, Si28 2.33, Si37 2.35, Si39 2.35", "Si49": "Si56 2.38, Si58 2.38, I85 2.47, I84 2.49", "I85": "Si49 2.47", "H86": "Si46 1.50"}, "hirshfeld_charges_e": {"Si46": 0.05, "Si49": 0.12, "I85": 0.01, "H86": -0.09}, "gap_eV": {"r²SCAN+rVV10": 2.09, "HSE06-D3(BJ)": 2.52}, "dipole_e_Å": -0.22}]}, "structures": {"about": "Positions in Å of the reacting groups and the atoms that hold them, with the vacuum along +z. The minima and saddles are r²SCAN+rVV10's. The slab is periodic in its plane, so two bonded atoms may be printed a cell apart.", "the path's start": "Si28 5.77 4.07 11.06; Si37 3.84 1.34 12.97; Si39 7.69 1.35 12.98; Si46 5.76 2.70 12.99; Si49 5.77 4.17 14.84; Si56 3.82 5.47 14.85; Si58 7.71 5.47 14.85; I84 5.78 3.11 17.10; I85 5.27 -0.71 19.01; H86 5.47 0.52 17.96", "the saddle": "Si28 5.77 4.06 11.14; Si37 3.86 1.36 13.04; Si39 7.67 1.36 13.04; Si46 5.77 2.77 13.17; Si49 5.77 4.73 15.44; Si56 3.68 5.61 14.87; Si58 7.85 5.61 14.87; I84 5.77 5.66 17.83; I85 5.76 2.01 17.17; H86 5.76 2.93 15.49", "the path's end": "Si28 5.77 4.07 11.00; Si37 3.83 1.35 12.97; Si39 7.70 1.35 12.97; Si46 5.77 2.69 12.88; Si49 5.76 5.15 16.12; Si56 3.71 5.66 15.03; Si58 7.82 5.66 15.03; I84 5.76 6.55 18.18; I85 5.76 2.85 17.02; H86 5.77 3.64 14.03"}, "run_times": ["search for the step's paths with the learned potential PET-MAD and D3(BJ) (86 atoms): 3,962 s on 16 vCPUs (AMD EPYC).", "starts for a second search with the learned potential PET-MAD and D3(BJ) (86 atoms): 376 s on 8 vCPUs (AMD EPYC).", "searches for saddles and their ends with a learned potential, and not DFT (86 atoms): 55 s on one shared H100.", "single points on a second search's paths with the learned potential PET-MAD and D3(BJ) (86 atoms): 22 s on 4 vCPUs (AMD EPYC).", "search for the lowest product with the learned potential PET-MAD and D3(BJ) (86 atoms): 281 s on 16 vCPUs (AMD EPYC).", "first guesses at the step's saddles with the learned potential PET-MAD and D3(BJ) (86 atoms): 330 s on 16 vCPUs (AMD EPYC).", "relaxations with a learned potential, and not DFT (86 atoms): 54 s on one shared H100.", "checks of the proposed structures with the learned potential PET-MAD and D3(BJ) (86 atoms): 30 s on 8 vCPUs (AMD EPYC).", "single points of a molecule or a capped cluster in HSE06-D3(BJ), ωB97M-V, r²SCAN+rVV10, in a triple-zeta basis, in PySCF, 2 runs (2 to 23 atoms): 15 to 397 s each on 8 vCPUs (Intel Xeon).", "CCSD(T) of a molecule or a capped cluster in a triple-zeta basis, with MP2 in a quadruple-zeta one, in PySCF (23 atoms): 1,412 s on 16 vCPUs (AMD EPYC).", "CCSD(T) of a molecule or a capped cluster in a triple-zeta basis, with MP2 in a quadruple-zeta one, in PySCF (2 atoms): 11 s on 8 vCPUs (Intel Xeon).", "single points of a molecule or a capped cluster in HSE06-D3(BJ), ωB97M-V, r²SCAN+rVV10, in a triple-zeta basis, in PySCF, 3 runs (25 atoms): 212 to 337 s each on 16 vCPUs (AMD EPYC).", "CCSD(T) of a molecule or a capped cluster in a triple-zeta basis, with MP2 in a quadruple-zeta one, in PySCF, in which at least one calculation stopped for want of memory, 3 runs (25 atoms): 104 to 132 s each on 16 vCPUs (AMD EPYC).", "CCSD(T) of a molecule or a capped cluster in a triple-zeta basis, with MP2 in a quadruple-zeta one, in PySCF, 3 runs (25 atoms): 2,698 to 2,788 s each on 32 vCPUs (AMD EPYC)."]}